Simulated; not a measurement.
{"formula": "K4CeAc3O8", "space_group": "R-3m", "property": "band gap", "method": {"name": "HSE06, without phonons or spin–orbit coupling", "program": "dft", "known_error": "We have no test on such magnets, and in our tests on 44 magnetic insulators of 3d metals HSE06 missed the measured gap by 0.7 eV on average."}, "notes": ["Whether the gap is direct is left open, since the calculated cell is nearly 4 copies of a smaller one, whose bands it folds together.", "Spin–orbit coupling, which is left out, splits a partly filled f shell, and may change this gap markedly.", "The remaining notes are on the crystal's structure and ground state.", "r²SCAN+U can choose the wrong magnetic order, or give one to a crystal that really has none."], "caution": "The crystal's structure or ground state is in some doubt; see the notes after the results.", "values": {"band_gap_eV": 2.67, "gap_type": null, "least_direct_gap_eV": null, "band_gap_with_spin_orbit_eV": null, "sizes_of_the_largest_moments_within_atomic_spheres_μB": {"Ce": 0.94}}, "structure": {"cell": {"a": 7.613, "c": 18.759}, "sites": [["K", "3a", 0, 0, 0], ["K", "9e", 0.5, 0, 0], ["Ce", "3b", 0, 0, 0.5], ["Ac", "9d", 0.5, 0, 0.5], ["O", "6c", 0, 0, 0.2328], ["O", "18h", 0.1619, 0.8381, 0.5651]], "relaxed_in": "r²SCAN+U (U = 1 eV on Ce)", "starting_structure": "a calculated one from the Alexandria database"}, "ground_state": {"method": "r²SCAN+U", "program": "dft", "energy_above_hull_meV_per_atom": 7, "band_gap_eV": 1.33, "band_gap_with_spin_orbit_eV": 1.29, "magnetic_order": "ferromagnetic", "kind_of_order_is_decided_in_this_method": false}, "notes_on_the_results": {"notes": ["HSE06 with spin–orbit coupling isn't set up here for magnets. The change that the coupling makes in r²SCAN+U would leave a gap of 2.63 eV, but what it does to this partly filled shell there needn't hold in HSE06.", "The remaining notes are on the crystal's structure and ground state.", "The magnetic order is undecided, since the lowest states are too close to rank with confidence. The spins lie 7.6 Å or more apart and hardly couple, so they would be paramagnetic at all but the lowest temperatures."]}, "run_times": {"this_property": ["HSE06 single point with band energies (16 atoms, 3×3×3 k-mesh, bands at 3 k-points, spin-polarised): 4.6 min on 32 vCPUs (Intel Xeon)."]}}